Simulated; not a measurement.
{"formula": "La4RuIn12", "space_group": "Im-3m", "property": "electric field gradients and quadrupole couplings", "method": {"name": "r²SCAN", "program": "dft", "known_error": "In our tests on 74 crystals, 83 quadrupole couplings of various elements lay typically 10% from the measured ones, and within 25% four times in five, though small ones can be far off."}, "notes": ["The gradients are for atoms at rest. Vzz is the tensor's principal value of largest size. A coupling is the size of eQVzz/h, for the isotope's tabulated quadrupole moment Q (Stone, IAEA, INDC(NDS)-0833, 2021). A site's number counts its element's sites in the structure's order.", "Spin–orbit coupling is left out, which can move the gradients at and beside In. In our tests it moved some heavy elements' by next to nothing, and Bi's in Bi₂Se₃ by over half."], "caution": "Some of these results are doubtful; see the notes after them.", "values": {"sites": {"La": {"Vzz_1e21_V_per_m2": 4.61, "asymmetry": 0.0, "isotope": "139La", "quadrupole_coupling_size_MHz": 23.0, "highest_NQR_line_MHz": 4.92}, "Ru": {"Vzz_1e21_V_per_m2": 0.0}, "In1": {"Vzz_1e21_V_per_m2": 11.9, "asymmetry": 0.0, "Vzz_axis": "along ⟨100⟩", "isotope": "115In", "quadrupole_coupling_size_MHz": 222, "highest_NQR_line_MHz": 37.0}, "In2": {"Vzz_1e21_V_per_m2": -5.84, "asymmetry": 0.0, "Vzz_axis": "along ⟨100⟩ (towards a neighbouring Ru)", "isotope": "115In", "quadrupole_coupling_size_MHz": 109, "highest_NQR_line_MHz": 18.2}}}, "structure": {"cell": {"a": 9.578}, "sites": [["La", "8c", 0.25, 0.25, 0.25], ["Ru", "2a", 0, 0, 0], ["In", "12d", 0.25, 0, 0.5], ["In", "12e", 0.2795, 0, 0]], "relaxed_in": "r²SCAN", "starting_structure": "a guess, made by putting other elements into another crystal's structure, and relaxing or resizing it with learned potentials"}, "ground_state": {"method": "r²SCAN", "program": "dft", "energy_above_hull_meV_per_atom": 0, "magnetic_order": "none"}, "notes_on_the_results": {"notes": ["By Löwdin's projections, In1's p orbital along the axis of Vzz holds 0.55 electrons, and the two across it 0.71 each on average; In2's p orbital along the axis of Vzz holds 0.67 electrons, and the two across it 0.65 each on average. These counts move charge from anions to cations, so they compare only between sites with like neighbours, and to about 0.03 electron. In our tests an imbalance of under 0.2 electron followed the gradient poorly.", "At La, a coarser mesh of k-points may change the gradient by up to a quarter, or by 0.04 × 10²¹ V/m² where it is small."]}, "run_times": {"this_property": ["r²SCAN single point with electric field gradients (17 atoms, 8×8×8 k-mesh): 13 s on 16 vCPUs (AMD EPYC).", "r²SCAN single point with electric field gradients (17 atoms, 6×6×6 k-mesh): 23 s on 4 vCPUs (AMD EPYC).", "r²SCAN single point (17 atoms, 8×8×8 k-mesh): 21 s on 16 vCPUs (AMD EPYC).", "Together these used 11 vCPU-minutes."]}}